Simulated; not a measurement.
{"formula": "SrSnO3", "space_group": "Imma", "property": "Bader charges", "method": {"name": "r²SCAN, with Bader's analysis of the density", "program": "our DFT code", "known_error": "In our tests on over 100 crystals, our DFT code's and VASP's mean charges of an element differed by 0.01 e in the median, and by about 0.3 e at most, in perchlorates, where our DFT code's match a calculation with all the electrons."}, "notes": ["A Bader charge is not an oxidation state: in a salt it's usually smaller, and in an alloy it also counts how the atoms share the space.", "Our own script averages the atoms' charges, and gives any maximum of the density on a bond between two like atoms of a non-metal or metalloid to those atoms.", "The values leave out spin–orbit coupling.", "The remaining notes are on the crystal's structure and ground state.", "The gap in r²SCAN is typically 20 to 30% too narrow, by our tests."], "values": {"mean_charges_e": {"Sr": 1.63, "Sn": 2.59, "O": -1.41}, "mean_basin_volumes_Å3": {"Sr": 16.1, "Sn": 9.5, "O": 13.6}}, "structure": {"cell": {"a": 5.717, "b": 8.05, "c": 5.763}, "sites": [["Sr", "4e", 0, 0.25, 0.4927], ["Sn", "4a", 0, 0, 0], ["O", "4e", 0, 0.25, 0.9267], ["O", "8g", 0.25, 0.0402, 0.25]], "relaxed_in": "r²SCAN", "starting_structure": "a calculated one from the Materials Project"}, "ground_state": {"method": "r²SCAN", "program": "our DFT code", "energy_above_hull_meV_per_atom": 0, "magnetic_order": "none"}, "run_times": {"this_property": ["Our DFT code, r²SCAN single point with Bader charges (10 atoms, 300 k-points): 34 s on 4 vCPUs (Intel Xeon)."]}}